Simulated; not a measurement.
{"molecule": "Ge(SH)3", "what": "The cross section and rate for the ionisation of tris(sulfanyl)germanium by electrons, with its polarisability, in the gas", "formula": "H3GeS3", "ligands": {"SH": "sulfanyl"}, "about": "Each species is calculated as one molecule in vacuum, in its lowest form found. Molecules are chosen to fill series, and some have never been made.", "series": ["The ions of M(SH)3, in the gas", "The ions of GeX3, in the gas", "The ions of Ge(SH)ₙ, in the gas"], "method": {"structure": "The lowest form found of the neutral, a doublet, from starts that the learned potential OrbMol-v2 proposed. It was relaxed in ωB97X-D3(BJ), in PySCF.", "cross_section": "The binary-encounter-Bethe (BEB) model of Kim and Rudd (Phys. Rev. A 50, 3954), a formula with no fitted constant, on the binding and kinetic energies of Hartree–Fock orbitals from PySCF 2.15.1. Those are in def2-TZVP. The level with the largest share (93%) of the orbital that ωB97X-D3(BJ)'s ion lacks is moved to ωB97M-V's vertical ionisation energy, as is any that lies above that, and the others keep Hartree–Fock's energies, which are often too deep. The rates depend strongly on those levels, so they're rougher than the peak. It's the total over all the ions that a collision gives, but leaves out excitation followed by autoionisation. Orbitals of like energies are listed together. Atoms beyond Ne have that basis uncontracted, and SBKJC core potentials, after Huo and Kim (Chem. Phys. Lett. 319, 576). Ionisation from those cores is left out.", "on_G₀W₀'s_levels": "The same sum, on ωB97X-D3(BJ)'s orbitals in that basis, with their binding energies from PySCF's G₀W₀ (density-fitted, by analytic continuation), and with no level moved. Each estimates a band of the photoelectron spectrum, without spin–orbit coupling, though beyond about 20 eV a real band often breaks up into satellites. Levels that DFT puts deeper than 40 eV only keep DFT's energies, and are marked so. A level's make-up is Löwdin's, in the free atoms' orbitals. Each spin has levels of its own, which only roughly stand for the ion's multiplets.", "dipole_and_polarisability": "ωB97M-V without its VV10 term, in PySCF, with all electrons in x2c-TZVPPall and diffuse functions. The polarisability is the electronic part alone, from the dipole in small static fields."}, "checks_against_measurements": ["On 13 measured peak cross sections of main-group molecules (etchants, CO2 and halides of Si, Ga, Ge and Sn), BEB on Hartree–Fock's levels is off by a mean of 1.54 Å² (20.6%), and it misses the limits that were set beforehand (20% in values, 50% in their differences, and 85% of those with the right sign). Its mean signed error is -9.8%, and its largest is 3.71 Å². Its differences between related molecules are 38% off, and 10 of the 11 that are clearly not zero have the right sign. On those 13, BEB on G₀W₀'s levels is off by 22.7%, and misses the limits too. On 7 more (alcohols, oxides of nitrogen and C2H2), which are too few to judge, the two are off by 12.5% and 20.6%, or 16.1% and 19.5% with a rough value for SiMe4.", "The rates, and the cross sections away from the peak, aren't checked.", "On 240 measured photoelectron bands up to 20 eV, of 50 small closed-shell molecules with no metal (matched in order), G₀W₀ is off by a mean of 0.24 eV (1.6%) and at most 1.0 eV, which passes the limit of 3% that was set beforehand. On 58 measured first bands of closed shells, many with heavy atoms, G₀W₀ is off by a mean of 0.15 eV (1.3%) and at most 0.5 eV, which passes the limit of 3% that was set beforehand. Radicals' aren't checked.", "On 16 measured polarisabilities (of hydrides, halides, three metallocenes and OsO4), ωB97M-V is off by a mean of 0.31 Å³ (3.6%), which passes the limit of 6% that was set beforehand, as do its trends. It had no case like this one, so this counts as unchecked."], "vertical_ionisation_energy_eV": {"ωB97M-V": 8.03, "PBE0-D3(BJ)": 7.99, "r²SCAN-D4": 7.95, "B2GP-PLYP-D3(BJ)": 7.93, "CCSD(T)": 7.97}, "Hartree–Fock_orbitals_[binding_eV,kinetic_eV,electrons]": [[8.8, 18.1, 1, "moved to the ionisation energy"], [10.3, 18.2, 2], [10.6, 18.5, 2], [11.0, 16.9, 1], [11.5, 16.6, 1], [11.9, 17.7, 2], [12.6, 18.0, 2], [14.2, 17.1, 1], [14.8, 16.6, 1], [15.3, 18.0, 4], [17.9, 14.7, 1], [18.7, 13.7, 1], [26.2, 12.0, 4], [27.3, 9.8, 2]], "BEB_cross_section_Å²": {"10 eV": 0.312, "12 eV": 1.19, "15 eV": 3.47, "20 eV": 7.31, "30 eV": 11.9, "50 eV": 15.0, "70 eV": 15.0, "100 eV": 14.0, "200 eV": 10.3, "500 eV": 5.74, "1000 eV": 3.4}, "its_peak": {"eV": 60, "Å²": 15.2}, "BEB_rate_coefficient_for_Maxwellian_electrons_m³_per_s": {"kT = 2 eV": {"value": 6.8e-16, "with_the_methods'_highest_and_lowest_ionisation_energies": [6.8e-16, 7e-16]}, "kT = 3 eV": {"value": 4.7e-15, "with_the_methods'_highest_and_lowest_ionisation_energies": [4.7e-15, 4.8e-15]}, "kT = 5 eV": {"value": 2.7e-14, "with_the_methods'_highest_and_lowest_ionisation_energies": [2.7e-14, 2.7e-14]}, "kT = 10 eV": {"value": 1.2e-13, "with_the_methods'_highest_and_lowest_ionisation_energies": [1.2e-13, 1.2e-13]}}, "on_G₀W₀'s_levels": {"G₀W₀_levels_[binding_eV,kinetic_eV,electrons,make-up]": [[8.2, 18.4, 1, "54% S 3p, 28% Ge 4p"], [9.9, 18.4, 2, "98% S 3p"], [10.1, 18.7, 2, "98% S 3p"], [10.5, 16.9, 1, "83% S 3p"], [10.9, 16.8, 1, "76% S 3p"], [11.5, 17.9, 2, "76% S 3p"], [11.9, 18.1, 2, "78% S 3p"], [13.5, 17.1, 1, "60% S 3p"], [13.9, 16.8, 1, "55% S 3p"], [14.4, 17.9, 4, "57% S 3p, 25% H 1s"], [16.6, 14.5, 1, "43% S 3p, 34% Ge 4s"], [17.0, 14.0, 1, "39% Ge 4s, 39% S 3p"], [22.5, 12.1, 4, "70% S 3s"], [23.4, 9.7, 2, "62% S 3s"]], "BEB_cross_section_Å²": {"10 eV": 0.283, "12 eV": 1.54, "15 eV": 4.22, "20 eV": 8.44, "30 eV": 13.5, "50 eV": 16.6, "70 eV": 16.6, "100 eV": 15.3, "200 eV": 11.2, "500 eV": 6.18, "1000 eV": 3.65}, "its_peak": {"eV": 58, "Å²": 16.8}, "BEB_rate_coefficient_for_Maxwellian_electrons_m³_per_s": {"kT = 2 eV": 7.9e-16, "kT = 3 eV": 5.6e-15, "kT = 5 eV": 3.2e-14, "kT = 10 eV": 1.4e-13}, "agreement": "Its first level, at 8.22 eV, is 2% above ωB97M-V's vertical ionisation energy. Its peak is 11% above that on Hartree–Fock's levels, and its rate at kT = 3 eV is 18% above theirs."}, "in_ωB97M-V": {"dipole_moment_D": 1.68, "mean_polarisability_Å³": 15.4}, "atoms_in_ωB97X-D3(BJ)_Å": "Ge 0.000 0.000 0.000; S -0.277 0.485 -2.147; H 0.796 -0.219 -2.535; S -1.708 0.895 1.097; H -2.608 0.070 0.542; S 1.836 1.045 0.679; H 1.781 0.527 1.915", "run_times": ["ωB97X-D3(BJ) relaxations of a neutral species, with its vibrations, and its single points in four functionals and with spin–orbit coupling, and its ions at that structure, its Hartree–Fock orbitals and its dipole in small fields, in PySCF (7 atoms): 603 s on 4 vCPUs (Intel Xeon).", "ωB97X-D3(BJ) single points of a neutral and its cation, with the neutral's Hartree–Fock orbitals and G0W0 levels, in PySCF (7 atoms): 98 s on 4 vCPUs (Intel Xeon)."]}